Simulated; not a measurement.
{"formula": "Cs2Rb2CdP2", "space_group": "R-3m", "property": "spin–orbit splittings at the band edges", "method": {"name": "r²SCAN with spin–orbit coupling", "program": "dft", "known_error": "In our tests on 11 semiconductors with no atom heavier than tellurium, r²SCAN's split-off energies were typically 5% under the measured ones (in Carrier and Wei, arXiv:cond-mat/0403409), while its gaps are usually too narrow, and its spin splittings have had only one test against measurement (Sakano et al., arXiv:1205.3005)."}, "notes": ["The bands, and so the gap, were made self-consistent with spin–orbit coupling, with no atom moved.", "The crystal has an inversion, which with time reversal keeps every level twofold, so no band's spins are split.", "Coordinates of k are in the reciprocal axes of the conventional cell."], "caution": "The crystal's structure or ground state is in some doubt; see the notes after the results.", "structure": {"cell": {"a": 5.963, "c": 28.667}, "sites": [["Cs", "6c", 0, 0, 0.2069], ["Rb", "6c", 0, 0, 0.3855], ["Cd", "3a", 0, 0, 0], ["P", "6c", 0, 0, 0.0834]], "relaxed_in": "r²SCAN+rVV10", "starting_structure": "a calculated one from the Open Quantum Materials Database"}, "values": {"r²SCAN_gap_without_the_coupling_eV": 0.99, "r²SCAN_gap_with_the_coupling_eV": 0.99, "valence_top_at": "zone-boundary point k = (0.5, 0, 0.5)", "conduction_bottom_at": "Γ", "valence_spin_splitting_meV": 0, "valence_spin_splitting_coefficient_α_eV_Å": 0, "conduction_spin_splitting_meV": 0, "conduction_spin_splitting_coefficient_α_eV_Å": 0}, "ground_state": {"method": "r²SCAN+rVV10", "program": "dft", "energy_above_hull_meV_per_atom": 0, "magnetic_order": "none"}, "notes_on_the_results": {"notes": ["Without the coupling, neither edge is a threefold level that lies clear of the other bands, so no split-off energy is given.", "The remaining notes are on the crystal's structure and ground state.", "At its size, the gap in r²SCAN+rVV10 is typically 20 to 40% too narrow, by our tests, and can be under half the real one."]}, "run_times": {"this_property": ["r²SCAN single point, 2 runs (7 atoms): 5 s (32 k-points) and 11 s (196 k-points) on 4 vCPUs.", "r²SCAN single point with band energies, 2 runs (7 atoms, 32 k-points): 7 s (bands at 19 k-points) and 22 s (bands at 40 k-points) on 4 vCPUs.", "r²SCAN+SOC single point with band energies (7 atoms, 32 k-points, with a search for the band edges over many further k-points): 5 s on 16 vCPUs (AMD EPYC).", "Together these used 4.3 vCPU-minutes."]}}